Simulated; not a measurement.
{"formula": "MnAs2Te4", "space_group": "C2/m", "property": "refractive index and optical absorption", "method": {"name": "r²SCAN+rVV10 by independent particles, moved to HSE06's gap, without excitons, local fields, phonons or spin–orbit coupling", "program": "dft", "known_error": "We have no test on magnets, and in our tests on 54 other crystals with direct gaps over 1.2 eV, it missed the refractive index measured below the gap by 3% on average."}, "notes": ["In a magnet one shift for all transitions is crude, and those within an ion's own shell, which colour many such crystals, are missing. Local fields would lower the index and the absorption most for light polarised perpendicular to its chains. If p, d or f levels of Te form a band edge, spin–orbit coupling mixes them, which can brighten a weak or forbidden transition, though not one that parity forbids.", "HSE06 can hold up moments and open a false gap in a compound that is really a metal, as many with one d electron or a mixed valence are.", "The onsets share the error of HSE06's gap. In our tests on eight chalcogenides of divalent manganese, HSE06 missed the measured gap by 0.3 eV on average, and was about 1 eV too narrow in the one oxide.", "The remaining notes are on the crystal's structure and ground state.", "Without a U, the gap in r²SCAN+rVV10 of a compound with moments on an open d shell can be several times too narrow.", "r²SCAN+rVV10 can choose the wrong magnetic order, or give one to a crystal that really has none."], "caution": "The crystal's structure or ground state is in some doubt; see the notes after the results.", "values": {"refractive_index_at_long_wavelengths": 4.6, "electronic_permittivity": 21.1, "refractive_index_at_589_nm": 5.15, "refractive_index_at_589_nm_by_polarisation": {"along b": 5.48, "nearly perpendicular to the ab plane": 4.39, "at 7° from a": 5.6}, "birefringence_at_long_wavelengths": 0.844, "birefringence_at_589_nm": 1.21, "abbe_number": null, "onset_of_direct_absorption_at_1_per_μm_eV": 1.2, "onset_above_band_gap_eV": 0.33, "onset_of_direct_absorption_at_10_per_μm_eV": 1.38, "direct_absorption_at_589_nm_per_μm": 59, "efficiency_of_an_ideal_solar_cell_0.5_μm_thick_by_direct_absorption_percent": 21.4}, "structure": {"cell": {"a": 13.848, "b": 4.061, "c": 15.848, "beta": 116.99}, "sites": [["Mn", "2a", 0, 0, 0], ["Mn", "2c", 0, 0, 0.5], ["As", "4i", 0.2332, 0, 0.3823], ["As", "4i", 0.3601, 0, 0.126], ["Te", "4i", 0.0134, 0, 0.1818], ["Te", "4i", 0.1832, 0, 0.6839], ["Te", "4i", 0.3333, 0, 0.9499], ["Te", "4i", 0.3962, 0, 0.5582]], "relaxed_in": "r²SCAN+rVV10", "starting_structure": "a guess, made by putting other elements into a known structure and scaling its cell"}, "ground_state": {"method": "r²SCAN+rVV10", "program": "dft", "energy_above_hull_meV_per_atom": 41, "magnetic_order": "antiferromagnetic"}, "notes_on_the_results": {"notes": ["Every transition is moved up by 0.41 eV, which makes the least direct gap 1.05 eV, as in HSE06. The band gap in HSE06 is 0.87 eV, and without phonons nothing is absorbed between the two.", "The transition across r²SCAN+rVV10's least direct gap is forbidden or nearly so: its Kane energy 2|p|²/m is under 0.01 eV. The first transition at that point whose mean Kane energy is 1 eV or more lies 0.50 eV higher.", "The polarisations' onsets lie close together: their spread, from where one reaches 1 per μm to where all do, is 0.03 eV.", "Up to 8 eV, the mean ε₂, smoothed by 0.1 eV, has a peak of 30 at 2.4 eV.", "Light of 589 nm lies above the direct gap, so the index there is the real part of a complex one, which we haven't tested and which can change fast with the wavelength. The mean index doesn't rise from 656 nm to 486, where it is 5.85 and 4.44, so it has no Abbe number.", "Sunlight (AM1.5G) offers 52.1 mA/cm² above the band gap of 0.87 eV, of which a film 500 nm thick on a mirror, with no reflection at its front, absorbs 40.6 by direct transitions. With only the radiative loss of a perfect absorber with that gap, a film's efficiency would be 21.4%.", "The remaining notes are on the crystal's structure and ground state.", "Another structure of this formula, one built by analogy in space group R-3m, lies 8 meV per atom below the crystal."]}, "run_times": {"this_property": ["HSE06 single point with band energies (28 atoms, 8 k-points, bands at 10 k-points, spin-polarised): 88 s on 32 vCPUs (AMD EPYC).", "PBEsol+U single point (28 atoms, 4 k-points, spin-polarised): 16 s on 4 vCPUs (AMD EPYC).", "HSE06 single point (28 atoms, 8 k-points, spin-polarised): 32 s on 32 vCPUs (AMD EPYC).", "r²SCAN+rVV10 single point with independent-particle optics (28 atoms, 120 k-points, 378 bands, k·p interpolation between the k-points, spin-polarised): 4.7 min on 16 vCPUs (AMD EPYC).", "r²SCAN+rVV10 single point with independent-particle optics (28 atoms, 120 k-points, 1 k-point for the optics, 63 empty bands, spin-polarised): 3.4 min on 16 vCPUs (AMD EPYC).", "Together these used 3.3 vCPU-hours."]}}